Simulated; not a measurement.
{"formula": "HfO2", "space_group": "Pca2_1", "property": "point defect", "of": {"defect": "Si on Hf's site"}, "method": {"name": "r²SCAN supercell at one k-point, searched from several starting structures in PBEsol, corrected for its size, and set against HSE06's band edges, with the energies of the states that are stable or nearly so from a larger supercell of 192 atoms", "program": "VASP 6.6.1, with our DFT code for the band edges and the permittivity, and pydefect 0.10.1 for the correction", "known_error": "This sort of defect wasn't checked systematically, but donors' levels deeper than 0.1 eV were 0.4 eV from measured ones on average, and anion vacancies' 0.6 eV; formation energies were 0.5 eV off for Schottky and Frenkel pairs, nearly all in halides, and a like calculation of neutral oxygen vacancies was 0.8 eV off; those tests had no larger supercell."}, "notes": ["Charges from +4 to −2 were calculated, in a supercell of 96 atoms whose images lie 10.5 Å apart. There, at one mean-value k-point, away from Γ, VASP relaxed 70 defect structures with PBEsol, and then, with r²SCAN, the best at each charge that the defect held. A relaxation stops, often at its first step in the second functional, once it is predicted to gain under 4 meV more in the first or 8 meV in the second, and that gain is counted. One that runs out of steps may have up to 50 meV left. The size correction (after Kumagai and Oba) uses a static permittivity of 19 to 24 by axis.", "O₂ is taken as no richer than at 1000 K and 1 bar, and all else is at 0 K.", "The remaining notes are on the crystal's structure and ground state.", "The gap in r²SCAN is typically 20 to 30% too narrow, by our tests."], "caution": "Some of these results are doubtful; see the notes after them.", "values": {"host_band_gap_eV": 6.08, "stable_charges": [0, -1, -2], "further_charges_may_be_stable": true, "transition_levels": [{"charges": "0/-1", "above_valence_band_eV": 4.74, "below_conduction_band_eV": 1.34}, {"charges": "-1/-2", "above_valence_band_eV": 4.99, "below_conduction_band_eV": 1.09}], "growth_for_these_energies": {"favours_the_defect": "most", "chemical_potentials_from_elements_at_0_K_eV": {"Si": 0.0, "Hf": -1.98}, "in_equilibrium_with": ["solid HfSiO₄ from the Materials Project"]}, "unpaired_electrons": {"0": 0, "-1": 1, "-2": 0}, "capture_of_a_carrier": {"charge_before": -1, "captures": "hole", "zero_phonon_line_eV": 4.74, "relaxation_energy_eV": 2.06, "mean_phonon_energy_meV": 49, "huang_rhys_factor": 42.0, "classical_barrier_to_nonradiative_capture_eV": 0.87, "emission_peak_if_radiative_eV": 2.68, "emission_width_at_300_K_eV": 0.87}}, "structure": {"cell": {"a": 5.247, "b": 5.031, "c": 5.06}, "sites": [["Hf", "4a", 0.0325, 0.233, 0], ["O", "4a", 0.133, 0.43, 0.3602], ["O", "4a", 0.2321, 0.9611, 0.7499]], "relaxed_in": "r²SCAN", "starting_structure": "a calculated one from the Materials Project"}, "ground_state": {"method": "r²SCAN", "program": "our DFT code", "energy_above_hull_meV_per_atom": 20, "magnetic_order": "none"}, "notes_on_the_results": {"notes": ["Aligned by the mean electrostatic potential, HSE06's valence-band top lies 0.71 eV below r²SCAN's, and its conduction-band bottom 0.47 eV above r²SCAN's, whose gap is 4.90 eV with the supercell's settings. These values leave out spin–orbit coupling, which narrows the ground state's gap by 0.05 eV. Unless it is said below, a deep level stays put while those edges move, so its depth changes by that edge's shift.", "With r²SCAN, VASP also relaxed the states that are stable or nearly so in a larger supercell, of 192 atoms whose images lie 14.3 Å apart, and corrected them likewise. That changed their energies by +0.19 eV at +4, 0.00 eV at +3, +0.03 eV at +2, +0.05 eV at +1, +0.06 eV at 0, −0.01 eV at −1 and −0.04 eV at −2. The results include those changes, while the structures, the relaxation that follows a capture and any other state's energy are the first cell's. Counting from the valence-band top, the first cell alone gave (+4/+2) at 0.62 eV; (+2/+1) at 0.90 eV; (+1/0) at 0.97 eV; (0/−1) at 4.81 eV; (−1/−2) at 5.02 eV. Not all of that is settled.", "At a charge of 0, it has 6 O at 1.77 to 2.13 Å, where Hf had 7 O at 2.03 to 2.24 Å, and lies 0.3 Å off the site. At a charge of −1, with one unpaired electron and 54% of the atoms' spin on one Si, it has 3 O at 1.70 to 1.74 Å, where Hf had 7 O at 2.03 to 2.24 Å, and lies 0.6 Å off the site. At a charge of +1, with one unpaired electron and 85% of the atoms' spin on two O, it has 6 O at 1.79 to 1.90 Å, where Hf had 7 O at 2.03 to 2.24 Å, and lies 0.4 Å off the site. At a charge of +2, it has 6 O at 1.73 to 1.98 Å, where Hf had 7 O at 2.03 to 2.24 Å, and lies 0.4 Å off the site, and one O atom has moved 1.4 Å off its site. At a charge of −2, it has 3 O at 1.76 to 1.86 Å, where Hf had 7 O at 2.03 to 2.24 Å, and lies 0.5 Å off the site.", "At a charge of −1 the defect can capture a hole from the valence-band top, which frees 4.74 eV. The atoms then move, by 7.1 amu^½ Å in mass-weighted distance, and give 2.06 eV to phonons, so the emission peaks at 2.68 eV. Of that relaxation, 0.32 eV is the correction for the cell's size, mostly for the ions' polarisation beyond it. The motion and its forces are only those within the cell. By the forces that set off that motion, the phonons' mean energy is 49 meV, and so the Huang–Rhys factor is 42. That makes the band 0.75 eV wide at half its height in the cold, and 0.87 eV at 300 K. The two states' parabolas cross 0.87 eV up, which is the classical barrier to capture without light. Any error in HSE06's gap passes into these energies. Stiff modes rule the phonons' mean energy, so the Huang–Rhys factor is a lower bound. The hole is taken from its band's edge, though by this method it first traps itself in this crystal, by 0.56 eV, which would lower the zero-phonon line by as much. In our tests in GaN, this method's emission peaks were 0.15 to 0.9 eV too low.", "At a charge of +1, but for the move of the valence-band top to HSE06's, holes are bound hardly more deeply than in the perfect crystal, if at all, and may lie on the host. So that charge isn't counted. Whether a charge more positive than 0 is stable isn't known, since that turns on an energy that this method can't give.", "These numbers aren't settled, and are only for information. With the Fermi level at the valence-band top, the formation energy came out at 0.12 eV at a charge of +4, 0.65 eV at +3, 1.21 eV at +2 and 2.12 eV at +1. Counted from the valence-band top, the runs put the level (+4/+3) at 0.53 eV, the level (+3/+2) at 0.55 eV, the level (+2/+1) at 0.92 eV and the level (+1/0) at 0.98 eV.", "An electron that might trap itself beside it wasn't sought. This Si has no valence electron left to give once the defect's charge is 0, so at +2 the further holes are on the host's atoms, some of which may have formed a new bond. Only the nearest neighbours are listed, so longer bonds may be left out. HSE06 often makes so wide a gap too narrow, by a few tenths of an eV or, in the widest, by over 2 eV, so levels may lie further from one edge or both than is given, and one just inside the true gap may be missed. The edges' error also passes into the formation energies of charged states, and of those with a shallow or localised carrier.", "The remaining notes are on the crystal's structure and ground state.", "The crystal lies 20 meV per atom above another structure of this formula, a measured one (COD 1528988) in space group P2_1/c."]}, "run_times": {"this_property": ["Our DFT code, r²SCAN single point (12 atoms, 96 k-points): 13 s on 4 vCPUs (AMD EPYC).", "Our DFT code, HSE06 single point with band energies (12 atoms, 36 k-points, bands at 10 k-points): 60 s on 16 vCPUs (AMD EPYC).", "Our DFT code, r²SCAN single point with band energies (12 atoms, 128 k-points, bands at 4 k-points): 17 s on 4 vCPUs (AMD EPYC).", "Our DFT code, r²SCAN DFPT Γ-point phonons, permittivity and Born charges with their ground state (12 atoms, 96 k-points, further k-points of its own for the field's response): 32 s on 16 vCPUs (AMD EPYC).", "pydefect, finite-size charge corrections, 81 runs: 2 to 4 s each on 4 vCPUs, summing to 4.0 min.", "Its runs, timed or not, include those on the perfect crystal, and any on an element, but not those behind its hull of competing phases."]}}